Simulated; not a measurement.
{"material": "ZrCu₅ on Ge(001)", "family": "metallic compounds on silicon and germanium", "design": {"semiconductor": "Ge", "face": "(001)", "contact": "ZrCu5"}, "name": "ZrCu₅ on Ge(001)", "semiconductor": "Ge", "semiconductor_face": "(001)", "contact": "ZrCu5", "contact_structure": "relaxed from COD 1524372", "contact_space_group": "F-43m", "spin": "none, so any magnetic order is left out", "terminating_element": null, "segregated_element": null, "method": "Periodic cells of alternating semiconductor and contact, each with two interfaces and its own orientation of the contact, which takes the strain. The learned potential PET-MAD chose each cell's endings and arrangement. Our DFT code then relaxed all but the semiconductor's middle in r²SCAN (PAW, 480 eV). A barrier joins r²SCAN's Fermi level to the bulk's HSE06 band edges through the electrostatic potential in that middle, with spin–orbit coupling in the valence edge. It and the interface energy are means of the cell's two interfaces. The interface energy is against the bulk semiconductor and the strained contact, whose strain energy is the learned potential's, at the chemical potentials given, which are in the middle of any range that is left free, and against the pure element for any added atoms. That with no reservoir has each cell at the potentials that favour it least, of those that the two crystals allow. A relaxation has settled once its forces are under 0.12 eV/Å and the next step promises under 0.03 eV, or once they are under 0.35 eV/Å and two steps have gained under 0.03 eV.", "check_against_measurements": {"summary": "This method failed its comparison with measurements on such contacts. Against published barriers of 12 compound contacts on Si and Ge, half of them sputtered nitrides and most with one reading, it was 0.30 eV off (root mean square). The difference between two contacts was 0.36 eV off, which is worse than the 0.26 eV of predicting none, and had the right sign in only 7 of 18 pairs that differ by 0.2 eV or more. Three of the nitrides, including the worst miss, had an amorphous layer at the interface, which the calculation lacks, but it fails without them too. SiGe and interface energies are unchecked. So these values are this method's, and aren't known to be a real contact's.", "properties": {}}, "known_limit": "In the comparison with measurements, six of the seven contacts on Ge whose electron barriers were calculated under 0.35 eV measure 0.49 to 0.60 eV. So a low calculated electron barrier on Ge, or a high one for holes, is probably not a real contact's.", "notes": ["every interface is clean and at 0 K; the search lets the outer 3 to 4 Å of each crystal mix, which for a reactive metal can take up most or all of the contact, as that may be only 11 Å thick", "the search is short and can miss the lowest arrangement, and the barriers have no image lowering or band bending", "the k-mesh is shifted to leave out the zone's centre, so states at a band's very edge aren't sampled; a negative barrier means that the Fermi level lies in the band, and its size is rough", "VASP supplied the band edges' small steps from the k-mesh to the true extrema, and the spin–orbit shift"], "caution": "Some of these results are doubtful; see the notes after them.", "electron_barrier_eV": 0.29, "hole_barrier_eV": 0.36, "hse06_band_gap_eV": 0.65, "interface_energy_J_per_m2": 0.41, "interface_energy_with_no_reservoir_J_per_m2": 0.61, "values_are": "means over the cells", "cells_without_a_result": 0, "barrier_standard_error_eV": 0.1, "barrier_standard_error_is": "from the 0.14 eV by which such a contact's cells usually scatter", "chemical_potentials_against_the_elements_eV": {"Ge": 0.0, "Zr": -0.41, "Cu": -0.08}, "cells": [{"contact_face": "(111)", "contact_strains_percent": [-0.2, -4.0], "area_angstrom2": 96.6, "formula": "Cu75Ge94Zr24", "electron_barrier_eV": 0.25, "hole_barrier_eV": 0.41, "interface_energy_J_per_m2": 0.29, "rough_electron_barriers_at_the_semiconductors_upper_and_lower_faces_from_the_field_in_its_middle_eV": [0.31, 0.18], "depth_of_the_deepest_atom_whose_bonding_differs_from_the_bulks_angstrom": 4.4, "k_mesh": [4, 2, 1], "largest_force_eV_per_angstrom": 0.091, "relaxation_settled": true, "thickest_mixed_layer_angstrom": 1.5, "contact_atoms": 99, "contact_atoms_over_3.6_angstrom_from_the_semiconductors": 60, "structure_from_the_learned_potential": {"lattice_angstrom": [[-8.027, 0.0, 0.0], [-4.013, -12.04, 0.0], [1.74, -1.629, 36.096]], "species": ["Cu", "Cu", "Cu", "Cu", "Cu", "Cu", "Cu", "Cu", "Cu", "Cu", "Cu", "Cu", "Cu", "Cu", "Cu", "Cu", "Cu", "Cu", "Cu", "Cu", "Cu", "Cu", "Cu", "Cu", "Cu", "Zr", "Zr", "Zr", "Zr", "Zr", "Ge", "Ge", "Ge", "Ge", "Ge", "Zr", "Zr", "Ge", "Ge", "Ge", "Ge", "Ge", "Ge", "Ge", "Ge", "Ge", "Ge", "Ge", "Ge", "Ge", "Ge", "Ge", "Ge", "Ge", "Ge", "Ge", "Ge", "Ge", "Ge", "Ge", "Ge", "Ge", "Ge", "Ge", "Ge", "Ge", "Ge", "Ge", "Ge", "Ge", "Ge", "Ge", "Ge", "Ge", "Ge", "Ge", "Ge", "Ge", "Ge", "Ge", "Ge", "Ge", "Ge", "Ge", "Ge", "Ge", "Ge", "Ge", "Ge", "Ge", "Ge", "Ge", "Ge", "Ge", "Ge", "Ge", "Ge", "Ge", "Ge", "Ge", "Ge", "Ge", "Ge", "Ge", "Ge", "Ge", "Ge", "Ge", "Ge", "Ge", "Ge", "Ge", "Ge", "Ge", "Ge", "Ge", "Ge", "Ge", "Ge", "Ge", "Ge", "Zr", "Zr", "Ge", "Ge", "Ge", "Ge", "Ge", "Zr", "Zr", "Zr", "Zr", "Zr", "Cu", "Cu", "Cu", "Cu", "Cu", "Cu", "Cu", "Cu", "Cu", "Cu", "Cu", "Cu", "Cu", "Cu", "Cu", "Cu", "Cu", "Cu", "Cu", "Cu", "Cu", "Cu", "Cu", "Cu", "Cu", "Zr", "Zr", "Zr", "Zr", "Zr", "Cu", "Cu", "Cu", "Cu", "Cu", "Cu", "Cu", "Cu", "Cu", "Cu", "Cu", "Cu", "Cu", "Cu", "Cu", "Cu", "Cu", "Cu", "Cu", "Cu", "Cu", "Cu", "Cu", "Cu", "Cu", "Zr", "Zr", "Zr", "Zr", "Zr"], "cartesian_positions_angstrom": [[-8.733, -10.914, -13.969], [-8.774, -6.129, -13.96], [-8.773, -8.541, -13.941], [-4.693, -1.3, -13.95], [-0.699, -1.309, -13.921], [-6.743, -9.722, -13.938], [-4.757, -6.114, -13.921], [-4.736, -3.686, -13.911], [-4.716, -10.936, -13.908], [-6.773, -4.911, -13.893], [-2.775, -7.324, -13.887], [-8.735, -3.722, -13.883], [-6.739, -0.1, -13.88], [-4.735, -8.534, -13.868], [-2.717, -2.508, -13.872], [-6.791, -7.35, -12.831], [-2.761, -4.896, -12.802], [-2.707, -0.027, -12.833], [-6.681, -2.446, -12.683], [-10.762, -9.777, -12.667], [-8.046, -9.7, -11.874], [-0.129, -0.158, -11.816], [-8.219, -5.138, -11.813], [-4.049, -2.482, -11.797], [-4.292, -7.274, -11.781], [-5.276, -0.045, -11.494], [-5.547, -4.79, -11.387], [-9.603, -7.516, -11.362], [-1.209, -2.698, -11.29], [-5.375, -9.78, -11.215], [-2.481, -0.404, -10.531], [-2.682, -4.979, -10.464], [-6.736, -7.362, -10.492], [-6.645, -2.211, -10.211], [-10.823, -10.007, -10.186], [-8.385, -5.842, -9.011], [-4.397, -6.431, -9.025], [-5.98, -0.034, -8.78], [-5.975, -4.078, -8.634], [-10.021, -8.153, -8.622], [-1.957, -3.369, -8.614], [-6.007, -8.8, -8.461], [-5.997, -11.389, -8.421], [-3.97, -3.907, -7.188], [-11.967, -12.049, -7.251], [-8.026, -8.139, -7.131], [-8.06, -11.965, -7.172], [-7.996, -3.958, -7.093], [-3.936, -8.152, -7.005], [-8.028, -6.052, -5.708], [-8.018, -1.948, -5.701], [-4.008, -5.975, -5.719], [-4.019, -1.938, -5.7], [-8.066, -10.065, -5.632], [-3.976, -10.161, -5.651], [-6.02, -10.033, -4.257], [-6.02, -6.02, -4.257], [-10.033, -10.033, -4.257], [-2.007, -6.02, -4.257], [-2.007, -2.007, -4.257], [-6.02, -2.007, -4.257], [-6.02, -8.027, -2.838], [-6.02, -4.013, -2.838], [-10.033, -8.027, -2.838], [-2.007, -4.013, -2.838], [-2.007, 0.0, -2.838], [-6.02, 0.0, -2.838], [-4.013, -12.04, -1.419], [-4.013, -8.027, -1.419], [-8.027, -12.04, -1.419], [-8.027, -8.027, -1.419], [-8.027, -4.013, -1.419], [-4.013, -4.013, -1.419], [-4.013, -10.033, 0.0], [-4.013, -6.02, 0.0], [-8.027, -10.033, 0.0], [-8.027, -6.02, 0.0], [-8.027, -2.007, 0.0], [-4.013, -2.007, 0.0], [-6.02, -2.007, 1.419], [-10.033, -10.033, 1.419], [-2.007, -2.007, 1.419], [-6.02, -10.033, 1.419], [-6.02, -6.02, 1.419], [-2.007, -6.02, 1.419], [-6.02, 0.0, 2.838], [-10.033, -8.027, 2.838], [-2.007, 0.0, 2.838], [-6.02, -8.027, 2.838], [-6.02, -4.013, 2.838], [-2.007, -4.013, 2.838], [-4.013, -4.013, 4.257], [-8.027, -12.04, 4.257], [-8.027, -4.013, 4.257], [-4.013, -12.04, 4.257], [-4.013, -8.027, 4.257], [-8.027, -8.027, 4.257], [-4.001, -2.01, 5.681], [-8.041, -10.028, 5.718], [-8.074, -2.015, 5.627], [-4.028, -10.039, 5.696], [-3.99, -6.021, 5.69], [-8.031, -6.012, 5.701], [-6.079, -2.066, 6.979], [-6.0, -5.992, 7.098], [-1.984, -2.075, 7.131], [-10.068, -10.076, 7.151], [-6.021, -10.017, 7.168], [-10.03, -6.04, 7.17], [-6.062, -0.148, 8.46], [-1.968, -0.036, 8.551], [-10.021, -8.083, 8.596], [-6.019, -3.964, 8.512], [-5.99, -7.943, 8.581], [-1.944, -4.042, 8.651], [-4.108, -0.763, 9.812], [-4.021, -3.384, 9.893], [-8.033, -8.432, 9.995], [-3.927, -7.538, 10.033], [-11.928, -11.992, 10.049], [-7.925, -4.003, 10.029], [-6.257, -6.535, 11.18], [-6.279, -11.361, 11.294], [-8.967, -6.449, 11.863], [-0.976, -1.698, 11.906], [-8.985, -11.398, 11.942], [-4.978, -8.996, 11.987], [-5.005, -4.309, 12.046], [-3.71, -1.92, 12.474], [-3.474, -6.605, 12.683], [-7.815, -8.958, 12.671], [-7.734, -4.015, 12.691], [-11.527, -11.316, 12.717], [-7.634, -6.533, 14.072], [-7.628, -11.418, 14.081], [-1.618, -0.506, 14.073], [-5.65, -7.753, 14.094], [-3.617, -4.191, 14.141], [-3.605, -8.955, 14.138], [-7.629, -1.689, 14.135], [-5.572, -0.601, 14.148], [-5.666, -10.168, 14.165], [-5.657, -2.966, 14.179], [-1.687, -2.897, 14.182], [-9.606, -5.293, 14.212], [-9.63, -7.758, 14.232], [-5.632, -5.397, 14.212], [-9.631, -10.158, 14.272], [-3.619, -1.738, 15.551], [-3.617, -6.551, 15.612], [-7.616, -8.949, 15.608], [-11.648, -11.362, 15.618], [-7.628, -4.137, 15.628], [-8.965, -6.535, 16.152], [-4.973, -4.146, 16.158], [-0.972, -1.7, 16.124], [-8.965, -11.406, 16.146], [-4.987, -8.94, 16.121], [-6.31, -11.365, 16.598], [-10.322, -8.953, 16.652], [-6.309, -6.553, 16.615], [-2.296, -4.126, 16.633], [-6.3, -1.735, 16.607], [-6.337, -8.958, 18.127], [-2.321, -6.543, 18.14], [-6.332, -4.138, 18.153], [-2.318, -1.728, 18.128], [-10.343, -11.365, 18.135], [-8.32, -7.756, 18.152], [-4.309, -5.349, 18.162], [-8.314, -2.937, 18.134], [-4.305, -0.536, 18.159], [-4.311, -10.165, 18.134], [-8.321, -10.158, 18.144], [-4.312, -7.741, 18.144], [-8.323, -5.329, 18.157], [-4.307, -2.93, 18.154], [-0.291, -0.514, 18.139], [-6.322, -11.364, 19.597], [-10.334, -8.95, 19.617], [-6.322, -6.538, 19.615], [-2.306, -4.128, 19.613], [-6.302, -1.729, 19.6], [-7.71, -8.961, 20.126], [-3.683, -6.54, 20.14], [-7.685, -4.142, 20.145], [-3.675, -1.731, 20.13], [-11.684, -11.347, 20.129], [-0.952, -1.728, 20.567], [-9.016, -11.36, 20.618], [-4.997, -8.953, 20.578], [-9.014, -6.54, 20.596], [-4.989, -4.132, 20.625]]}, "structure_relaxed_in_r2scan": {"lattice_angstrom": [[-8.027, 0.0, 0.0], [-4.013, -12.04, 0.0], [1.773, -1.654, 36.119]], "species": ["Cu", "Cu", "Cu", "Cu", "Cu", "Cu", "Cu", "Cu", "Cu", "Cu", "Cu", "Cu", "Cu", "Cu", "Cu", "Cu", "Cu", "Cu", "Cu", "Cu", "Cu", "Cu", "Cu", "Cu", "Cu", "Zr", "Zr", "Zr", "Zr", "Zr", "Ge", "Ge", "Ge", "Ge", "Ge", "Zr", "Zr", "Ge", "Ge", "Ge", "Ge", "Ge", "Ge", "Ge", "Ge", "Ge", "Ge", "Ge", "Ge", "Ge", "Ge", "Ge", "Ge", "Ge", "Ge", "Ge", "Ge", "Ge", "Ge", "Ge", "Ge", "Ge", "Ge", "Ge", "Ge", "Ge", "Ge", "Ge", "Ge", "Ge", "Ge", "Ge", "Ge", "Ge", "Ge", "Ge", "Ge", "Ge", "Ge", "Ge", "Ge", "Ge", "Ge", "Ge", "Ge", "Ge", "Ge", "Ge", "Ge", "Ge", "Ge", "Ge", "Ge", "Ge", "Ge", "Ge", "Ge", "Ge", "Ge", "Ge", "Ge", "Ge", "Ge", "Ge", "Ge", "Ge", "Ge", "Ge", "Ge", "Ge", "Ge", "Ge", "Ge", "Ge", "Ge", "Ge", "Ge", "Ge", "Ge", "Ge", "Ge", "Zr", "Zr", "Ge", "Ge", "Ge", "Ge", "Ge", "Zr", "Zr", "Zr", "Zr", "Zr", "Cu", "Cu", "Cu", "Cu", "Cu", "Cu", "Cu", "Cu", "Cu", "Cu", "Cu", "Cu", "Cu", "Cu", "Cu", "Cu", "Cu", "Cu", "Cu", "Cu", "Cu", "Cu", "Cu", "Cu", "Cu", "Zr", "Zr", "Zr", "Zr", "Zr", "Cu", "Cu", "Cu", "Cu", "Cu", "Cu", "Cu", "Cu", "Cu", "Cu", "Cu", "Cu", "Cu", "Cu", "Cu", "Cu", "Cu", "Cu", "Cu", "Cu", "Cu", "Cu", "Cu", "Cu", "Cu", "Zr", "Zr", "Zr", "Zr", "Zr"], "cartesian_positions_angstrom": [[-8.753, -10.889, -13.989], [-8.794, -6.123, -13.962], [-8.794, -8.525, -13.949], [-4.7, -1.283, -13.951], [-0.714, -1.294, -13.904], [-6.763, -9.703, -13.947], [-4.775, -6.094, -13.916], [-4.749, -3.67, -13.91], [-4.729, -10.925, -13.898], [-6.798, -4.893, -13.911], [-2.804, -7.315, -13.906], [-8.755, -3.715, -13.884], [-6.758, -0.086, -13.89], [-4.755, -8.522, -13.869], [-2.735, -2.487, -13.828], [-6.796, -7.337, -12.841], [-2.767, -4.875, -12.789], [-2.73, 0.041, -12.83], [-6.672, -2.425, -12.686], [-10.759, -9.769, -12.675], [-8.062, -9.645, -11.855], [-0.108, -0.168, -11.781], [-8.252, -5.173, -11.81], [-4.07, -2.491, -11.723], [-4.339, -7.277, -11.786], [-5.294, -0.023, -11.565], [-5.6, -4.825, -11.388], [-9.696, -7.48, -11.355], [-1.176, -2.73, -11.308], [-5.341, -9.783, -11.258], [-2.506, -0.447, -10.551], [-2.772, -4.901, -10.426], [-6.862, -7.461, -10.487], [-6.598, -2.242, -10.198], [-10.806, -9.994, -10.164], [-8.44, -5.835, -9.066], [-4.455, -6.494, -9.106], [-5.959, -0.054, -8.799], [-5.944, -4.101, -8.614], [-10.006, -8.157, -8.601], [-1.908, -3.273, -8.599], [-5.998, -8.837, -8.44], [-6.011, -11.427, -8.446], [-3.912, -3.896, -7.183], [-11.958, -12.056, -7.261], [-8.007, -8.163, -7.101], [-8.059, -11.99, -7.154], [-7.958, -3.967, -7.081], [-3.914, -8.141, -6.99], [-8.022, -6.053, -5.714], [-8.018, -1.949, -5.698], [-4.007, -5.971, -5.725], [-4.013, -1.954, -5.68], [-8.063, -10.088, -5.618], [-3.979, -10.161, -5.658], [-6.02, -10.033, -4.257], [-6.02, -6.02, -4.257], [-10.033, -10.033, -4.257], [-2.007, -6.02, -4.257], [-2.007, -2.007, -4.257], [-6.02, -2.007, -4.257], [-6.02, -8.027, -2.838], [-6.02, -4.013, -2.838], [-10.033, -8.027, -2.838], [-2.007, -4.013, -2.838], [-2.007, 0.0, -2.838], [-6.02, 0.0, -2.838], [-4.013, -12.04, -1.419], [-4.013, -8.027, -1.419], [-8.027, -12.04, -1.419], [-8.027, -8.027, -1.419], [-8.027, -4.013, -1.419], [-4.013, -4.013, -1.419], [-4.013, -10.033, 0.0], [-4.013, -6.02, 0.0], [-8.027, -10.033, 0.0], [-8.027, -6.02, 0.0], [-8.027, -2.007, 0.0], [-4.013, -2.007, 0.0], [-6.02, -2.007, 1.419], [-10.033, -10.033, 1.419], [-2.007, -2.007, 1.419], [-6.02, -10.033, 1.419], [-6.02, -6.02, 1.419], [-2.007, -6.02, 1.419], [-6.02, 0.0, 2.838], [-10.033, -8.027, 2.838], [-2.007, 0.0, 2.838], [-6.02, -8.027, 2.838], [-6.02, -4.013, 2.838], [-2.007, -4.013, 2.838], [-4.013, -4.013, 4.257], [-8.027, -12.04, 4.257], [-8.027, -4.013, 4.257], [-4.013, -12.04, 4.257], [-4.013, -8.027, 4.257], [-8.027, -8.027, 4.257], [-3.995, -2.01, 5.672], [-8.029, -10.028, 5.708], [-8.069, -2.013, 5.62], [-4.027, -10.039, 5.701], [-4.003, -6.015, 5.685], [-8.047, -6.005, 5.702], [-6.071, -2.049, 6.968], [-6.016, -5.988, 7.092], [-1.981, -2.06, 7.119], [-10.05, -10.068, 7.129], [-6.026, -10.02, 7.18], [-10.057, -6.019, 7.162], [-6.044, -0.134, 8.451], [-1.935, -0.054, 8.545], [-10.034, -8.07, 8.561], [-6.066, -3.945, 8.504], [-6.01, -7.943, 8.57], [-1.997, -4.012, 8.642], [-4.08, -0.755, 9.792], [-4.084, -3.344, 9.887], [-8.073, -8.38, 9.987], [-3.927, -7.562, 10.036], [-11.891, -11.981, 10.07], [-8.001, -3.964, 10.05], [-6.207, -6.556, 11.206], [-6.244, -11.362, 11.308], [-8.947, -6.451, 11.825], [-0.946, -1.703, 11.906], [-8.947, -11.421, 11.936], [-5.012, -8.995, 12.022], [-5.028, -4.31, 12.063], [-3.68, -1.922, 12.515], [-3.464, -6.614, 12.681], [-7.83, -8.97, 12.632], [-7.739, -4.043, 12.702], [-11.502, -11.29, 12.714], [-7.638, -6.548, 14.025], [-7.623, -11.438, 14.057], [-1.604, -0.5, 14.056], [-5.653, -7.749, 14.088], [-3.613, -4.193, 14.137], [-3.598, -8.952, 14.145], [-7.62, -1.7, 14.118], [-5.576, -0.608, 14.142], [-5.67, -10.172, 14.165], [-5.658, -2.97, 14.171], [-1.673, -2.92, 14.189], [-9.62, -5.305, 14.22], [-9.63, -7.773, 14.245], [-5.636, -5.406, 14.218], [-9.626, -10.154, 14.278], [-3.61, -1.748, 15.539], [-3.625, -6.55, 15.617], [-7.614, -8.951, 15.59], [-11.649, -11.371, 15.615], [-7.632, -4.126, 15.616], [-8.96, -6.534, 16.139], [-4.974, -4.15, 16.153], [-0.962, -1.699, 16.107], [-8.964, -11.412, 16.134], [-4.985, -8.938, 16.112], [-6.303, -11.372, 16.58], [-10.325, -8.96, 16.652], [-6.305, -6.566, 16.607], [-2.289, -4.13, 16.646], [-6.285, -1.739, 16.608], [-6.33, -8.959, 18.123], [-2.313, -6.549, 18.137], [-6.326, -4.146, 18.166], [-2.309, -1.728, 18.124], [-10.335, -11.365, 18.132], [-8.314, -7.756, 18.158], [-4.306, -5.351, 18.168], [-8.306, -2.939, 18.138], [-4.296, -0.536, 18.161], [-4.31, -10.171, 18.137], [-8.307, -10.16, 18.144], [-4.305, -7.743, 18.154], [-8.316, -5.334, 18.165], [-4.298, -2.929, 18.16], [-0.281, -0.519, 18.14], [-6.304, -11.374, 19.61], [-10.327, -8.954, 19.623], [-6.31, -6.543, 19.63], [-2.289, -4.138, 19.632], [-6.29, -1.733, 19.635], [-7.704, -8.965, 20.14], [-3.671, -6.541, 20.158], [-7.689, -4.146, 20.175], [-3.664, -1.738, 20.144], [-11.673, -11.354, 20.143], [-0.939, -1.734, 20.575], [-8.998, -11.373, 20.602], [-4.995, -8.957, 20.571], [-9.005, -6.546, 20.606], [-4.973, -4.13, 20.626]]}}, {"contact_face": "(110)", "contact_strains_percent": [1.9, -4.0], "area_angstrom2": 96.6, "formula": "Cu84Ge94Zr20", "electron_barrier_eV": 0.33, "hole_barrier_eV": 0.32, "interface_energy_J_per_m2": 0.52, "k_mesh": [4, 2, 1], "largest_force_eV_per_angstrom": 0.074, "relaxation_settled": true, "thickest_mixed_layer_angstrom": 0.7, "contact_atoms": 104, "contact_atoms_over_3.6_angstrom_from_the_semiconductors": 68, "structure_from_the_learned_potential": {"lattice_angstrom": [[8.027, 0.0, 0.0], [0.0, 12.04, 0.0], [-2.037, -4.017, 36.034]], "species": ["Cu", "Cu", "Cu", "Zr", "Cu", "Cu", "Cu", "Cu", "Zr", "Cu", "Zr", "Cu", "Cu", "Cu", "Cu", "Cu", "Cu", "Cu", "Cu", "Cu", "Zr", "Cu", "Zr", "Zr", "Cu", "Cu", "Cu", "Cu", "Cu", "Cu", "Ge", "Ge", "Ge", "Ge", "Ge", "Zr", "Ge", "Ge", "Ge", "Ge", "Ge", "Ge", "Ge", "Ge", "Ge", "Ge", "Ge", "Ge", "Ge", "Ge", "Ge", "Ge", "Ge", "Ge", "Ge", "Ge", "Ge", "Ge", "Ge", "Ge", "Ge", "Ge", "Ge", "Ge", "Ge", "Ge", "Ge", "Ge", "Ge", "Ge", "Ge", "Ge", "Ge", "Ge", "Ge", "Ge", "Ge", "Ge", "Ge", "Ge", "Ge", "Ge", "Ge", "Ge", "Ge", "Ge", "Ge", "Ge", "Ge", "Ge", "Ge", "Ge", "Ge", "Ge", "Ge", "Ge", "Ge", "Ge", "Ge", "Ge", "Ge", "Ge", "Ge", "Ge", "Ge", "Ge", "Ge", "Ge", "Ge", "Ge", "Ge", "Ge", "Ge", "Ge", "Ge", "Ge", "Ge", "Ge", "Ge", "Ge", "Zr", "Ge", "Ge", "Ge", "Ge", "Ge", "Cu", "Cu", "Cu", "Cu", "Cu", "Cu", "Zr", "Zr", "Cu", "Zr", "Cu", "Cu", "Cu", "Cu", "Cu", "Cu", "Cu", "Cu", "Cu", "Zr", "Cu", "Zr", "Cu", "Cu", "Cu", "Cu", "Zr", "Cu", "Cu", "Cu", "Cu", "Cu", "Cu", "Cu", "Cu", "Cu", "Cu", "Cu", "Cu", "Cu", "Cu", "Cu", "Cu", "Cu", "Cu", "Zr", "Zr", "Zr", "Cu", "Cu", "Cu", "Cu", "Cu", "Cu", "Cu", "Cu", "Cu", "Cu", "Cu", "Cu", "Cu", "Cu", "Cu", "Zr", "Zr", "Zr", "Cu", "Cu", "Cu", "Cu", "Cu", "Cu"], "cartesian_positions_angstrom": [[2.688, 8.725, -13.808], [8.038, 0.715, -13.746], [0.029, 8.199, -13.702], [2.679, 11.711, -13.703], [5.389, 0.162, -13.653], [4.054, 2.175, -13.66], [1.374, 6.188, -13.647], [5.356, 4.668, -13.686], [8.024, 3.705, -13.664], [2.711, 4.181, -13.643], [5.348, 7.678, -13.66], [6.711, 10.186, -13.598], [0.85, 10.184, -12.448], [6.133, 2.205, -12.437], [1.99, 2.134, -12.394], [3.551, 6.118, -12.395], [4.557, 10.211, -12.286], [7.323, 6.285, -12.203], [1.31, 4.724, -11.501], [4.068, 0.754, -11.5], [1.521, 7.778, -11.427], [6.815, 8.672, -11.436], [6.814, 11.759, -11.333], [4.095, 3.635, -11.268], [6.847, 4.224, -11.144], [1.526, 0.058, -11.143], [4.229, 8.095, -11.115], [0.096, 2.187, -11.01], [2.898, 10.156, -10.377], [5.424, 6.094, -10.372], [2.944, 5.89, -9.982], [0.426, 10.009, -9.998], [5.911, 1.953, -9.923], [2.291, 1.996, -9.912], [5.283, 10.009, -9.883], [8.052, 6.072, -9.315], [2.088, 8.177, -8.746], [5.909, 4.185, -8.709], [5.86, 7.886, -8.697], [2.165, 11.875, -8.642], [2.067, 4.015, -8.516], [6.064, 11.975, -8.452], [8.004, 8.046, -7.214], [7.96, 4.032, -7.155], [0.13, 12.019, -7.165], [3.992, 8.018, -7.104], [4.051, 12.046, -7.068], [4.041, 4.047, -7.045], [4.025, 2.016, -5.668], [4.002, 6.05, -5.656], [4.021, 10.025, -5.676], [0.003, 1.982, -5.722], [-0.01, 6.053, -5.702], [0.004, 10.035, -5.71], [6.02, 10.033, -4.257], [6.02, 2.007, -4.257], [6.02, 6.02, -4.257], [2.007, 10.033, -4.257], [2.007, 2.007, -4.257], [2.007, 6.02, -4.257], [6.02, 12.04, -2.838], [6.02, 4.013, -2.838], [6.02, 8.027, -2.838], [2.007, 12.04, -2.838], [2.007, 4.013, -2.838], [2.007, 8.027, -2.838], [0.0, 8.027, -1.419], [0.0, 0.0, -1.419], [0.0, 4.013, -1.419], [4.013, 8.027, -1.419], [4.013, 0.0, -1.419], [4.013, 4.013, -1.419], [0.0, 10.033, 0.0], [0.0, 2.007, 0.0], [0.0, 6.02, 0.0], [4.013, 10.033, 0.0], [4.013, 2.007, 0.0], [4.013, 6.02, 0.0], [2.007, 6.02, 1.419], [2.007, 10.033, 1.419], [2.007, 2.007, 1.419], [6.02, 6.02, 1.419], [6.02, 10.033, 1.419], [6.02, 2.007, 1.419], [2.007, 8.027, 2.838], [2.007, 12.04, 2.838], [2.007, 4.013, 2.838], [6.02, 8.027, 2.838], [6.02, 12.04, 2.838], [6.02, 4.013, 2.838], [4.013, 4.013, 4.257], [4.013, 8.027, 4.257], [4.013, 0.0, 4.257], [8.027, 4.013, 4.257], [8.027, 8.027, 4.257], [8.027, 0.0, 4.257], [4.024, 6.006, 5.692], [4.02, 10.048, 5.694], [3.961, 2.004, 5.675], [8.039, 6.011, 5.688], [8.062, 10.034, 5.686], [7.991, 2.014, 5.676], [5.967, 2.027, 7.066], [6.051, 10.04, 7.08], [6.036, 6.0, 7.106], [2.017, 6.013, 7.142], [1.956, 2.034, 7.133], [2.025, 10.003, 7.167], [6.036, 0.028, 8.457], [6.05, 8.03, 8.483], [5.984, 3.985, 8.524], [2.13, 7.992, 8.601], [1.92, 0.016, 8.591], [1.966, 4.026, 8.648], [0.027, 7.954, 9.878], [4.065, 12.022, 9.93], [4.171, 7.846, 10.062], [7.845, 3.865, 10.126], [7.884, 0.17, 10.135], [4.086, 4.151, 10.17], [1.998, 2.05, 10.745], [7.262, 5.991, 11.301], [4.266, 10.005, 11.329], [7.891, 9.973, 11.343], [4.906, 1.865, 11.394], [2.402, 5.983, 11.44], [4.871, 6.121, 11.769], [7.391, 2.07, 11.794], [2.072, 10.206, 12.432], [6.205, 4.078, 12.539], [3.507, 8.07, 12.564], [0.794, 0.204, 12.569], [6.065, 11.654, 12.686], [0.765, 7.739, 12.761], [0.759, 4.648, 12.853], [3.499, 3.76, 12.86], [6.045, 8.778, 12.918], [3.28, 0.704, 12.927], [1.271, 2.266, 13.625], [6.527, 6.201, 13.699], [5.526, 2.096, 13.81], [3.966, 10.154, 13.812], [0.081, 10.223, 13.858], [2.825, 6.166, 13.879], [0.656, 6.164, 15.021], [7.321, 3.659, 15.083], [4.686, 0.161, 15.063], [1.972, 11.724, 15.089], [7.33, 0.649, 15.106], [3.349, 2.167, 15.072], [6.03, 10.197, 15.082], [7.364, 8.183, 15.076], [4.656, 7.694, 15.131], [2.003, 4.18, 15.126], [1.987, 8.734, 15.17], [4.66, 4.708, 15.234], [5.332, 2.15, 16.275], [8.01, 10.174, 16.295], [2.633, 6.181, 16.302], [1.289, 2.127, 16.227], [3.994, 10.178, 16.286], [6.66, 6.141, 16.244], [3.316, 0.697, 17.499], [5.988, 8.726, 17.512], [0.626, 4.705, 17.493], [0.67, 0.174, 17.512], [3.337, 8.201, 17.535], [6.014, 4.179, 17.514], [7.357, 2.166, 17.508], [2.01, 10.202, 17.518], [4.68, 6.184, 17.521], [6.005, 11.709, 17.526], [0.643, 7.684, 17.511], [3.314, 3.669, 17.528], [1.326, 2.154, 18.708], [4.004, 10.188, 18.719], [6.678, 6.166, 18.704], [5.338, 2.153, 18.747], [8.017, 10.186, 18.736], [2.664, 6.166, 18.753], [7.329, 0.698, 19.954], [1.974, 8.726, 19.944], [4.64, 4.706, 19.962], [4.684, 0.174, 19.944], [7.35, 8.201, 19.923], [2.001, 4.18, 19.942], [3.344, 2.167, 19.951], [6.024, 10.202, 19.94], [0.667, 6.184, 19.938], [1.991, 11.71, 19.934], [4.657, 7.685, 19.95], [7.328, 3.67, 19.933], [5.304, 2.13, 21.229], [8.007, 10.18, 21.169], [2.649, 6.144, 21.211], [1.318, 2.152, 21.178], [3.996, 10.175, 21.16], [6.649, 6.182, 21.157]]}, "structure_relaxed_in_r2scan": {"lattice_angstrom": [[8.027, 0.0, 0.0], [0.0, 12.04, 0.0], [-2.042, -4.0, 36.045]], "species": ["Cu", "Cu", "Cu", "Zr", "Cu", "Cu", "Cu", "Cu", "Zr", "Cu", "Zr", "Cu", "Cu", "Cu", "Cu", "Cu", "Cu", "Cu", "Cu", "Cu", "Zr", "Cu", "Zr", "Zr", "Cu", "Cu", "Cu", "Cu", "Cu", "Cu", "Ge", "Ge", "Ge", "Ge", "Ge", "Zr", "Ge", "Ge", "Ge", "Ge", "Ge", "Ge", "Ge", "Ge", "Ge", "Ge", "Ge", "Ge", "Ge", "Ge", "Ge", "Ge", "Ge", "Ge", "Ge", "Ge", "Ge", "Ge", "Ge", "Ge", "Ge", "Ge", "Ge", "Ge", "Ge", "Ge", "Ge", "Ge", "Ge", "Ge", "Ge", "Ge", "Ge", "Ge", "Ge", "Ge", "Ge", "Ge", "Ge", "Ge", "Ge", "Ge", "Ge", "Ge", "Ge", "Ge", "Ge", "Ge", "Ge", "Ge", "Ge", "Ge", "Ge", "Ge", "Ge", "Ge", "Ge", "Ge", "Ge", "Ge", "Ge", "Ge", "Ge", "Ge", "Ge", "Ge", "Ge", "Ge", "Ge", "Ge", "Ge", "Ge", "Ge", "Ge", "Ge", "Ge", "Ge", "Ge", "Ge", "Ge", "Zr", "Ge", "Ge", "Ge", "Ge", "Ge", "Cu", "Cu", "Cu", "Cu", "Cu", "Cu", "Zr", "Zr", "Cu", "Zr", "Cu", "Cu", "Cu", "Cu", "Cu", "Cu", "Cu", "Cu", "Cu", "Zr", "Cu", "Zr", "Cu", "Cu", "Cu", "Cu", "Zr", "Cu", "Cu", "Cu", "Cu", "Cu", "Cu", "Cu", "Cu", "Cu", "Cu", "Cu", "Cu", "Cu", "Cu", "Cu", "Cu", "Cu", "Cu", "Zr", "Zr", "Zr", "Cu", "Cu", "Cu", "Cu", "Cu", "Cu", "Cu", "Cu", "Cu", "Cu", "Cu", "Cu", "Cu", "Cu", "Cu", "Zr", "Zr", "Zr", "Cu", "Cu", "Cu", "Cu", "Cu", "Cu"], "cartesian_positions_angstrom": [[2.702, 8.722, -13.817], [8.051, 0.688, -13.726], [0.039, 8.176, -13.7], [2.691, 11.726, -13.757], [5.394, 0.142, -13.645], [4.068, 2.162, -13.647], [1.384, 6.151, -13.652], [5.374, 4.639, -13.683], [8.044, 3.687, -13.694], [2.734, 4.158, -13.633], [5.362, 7.676, -13.71], [6.723, 10.165, -13.59], [0.89, 10.173, -12.457], [6.154, 2.183, -12.434], [1.99, 2.13, -12.391], [3.601, 6.084, -12.419], [4.523, 10.197, -12.276], [7.296, 6.283, -12.215], [1.31, 4.702, -11.504], [4.078, 0.751, -11.479], [1.53, 7.745, -11.473], [6.81, 8.664, -11.415], [6.775, 11.733, -11.358], [4.108, 3.61, -11.275], [6.844, 4.231, -11.179], [1.529, 0.051, -11.153], [4.234, 8.055, -11.143], [0.103, 2.183, -10.996], [2.852, 10.101, -10.3], [5.434, 6.047, -10.252], [2.962, 5.892, -10.023], [0.404, 10.026, -10.005], [5.925, 1.895, -9.907], [2.32, 1.982, -9.902], [5.235, 9.972, -9.874], [8.081, 6.069, -9.328], [1.981, 8.194, -8.736], [5.897, 4.099, -8.698], [5.857, 7.872, -8.646], [2.184, 11.89, -8.622], [2.076, 4.064, -8.545], [6.052, 11.922, -8.438], [7.951, 8.093, -7.174], [7.927, 4.026, -7.162], [0.134, 12.013, -7.179], [3.934, 8.027, -7.113], [4.043, 12.044, -7.038], [4.019, 4.031, -7.045], [4.027, 2.014, -5.656], [3.999, 6.048, -5.663], [4.017, 10.018, -5.669], [0.011, 1.972, -5.726], [-0.015, 6.06, -5.714], [0.006, 10.067, -5.681], [6.02, 10.033, -4.257], [6.02, 2.007, -4.257], [6.02, 6.02, -4.257], [2.007, 10.033, -4.257], [2.007, 2.007, -4.257], [2.007, 6.02, -4.257], [6.02, 12.04, -2.838], [6.02, 4.013, -2.838], [6.02, 8.027, -2.838], [2.007, 12.04, -2.838], [2.007, 4.013, -2.838], [2.007, 8.027, -2.838], [0.0, 8.027, -1.419], [0.0, 0.0, -1.419], [0.0, 4.013, -1.419], [4.013, 8.027, -1.419], [4.013, 0.0, -1.419], [4.013, 4.013, -1.419], [0.0, 10.033, 0.0], [0.0, 2.007, 0.0], [0.0, 6.02, 0.0], [4.013, 10.033, 0.0], [4.013, 2.007, 0.0], [4.013, 6.02, 0.0], [2.007, 6.02, 1.419], [2.007, 10.033, 1.419], [2.007, 2.007, 1.419], [6.02, 6.02, 1.419], [6.02, 10.033, 1.419], [6.02, 2.007, 1.419], [2.007, 8.027, 2.838], [2.007, 12.04, 2.838], [2.007, 4.013, 2.838], [6.02, 8.027, 2.838], [6.02, 12.04, 2.838], [6.02, 4.013, 2.838], [4.013, 4.013, 4.257], [4.013, 8.027, 4.257], [4.013, 0.0, 4.257], [8.027, 4.013, 4.257], [8.027, 8.027, 4.257], [8.027, 0.0, 4.257], [4.03, 6.009, 5.676], [4.029, 10.05, 5.688], [3.956, 2.0, 5.685], [8.032, 6.014, 5.678], [8.073, 10.039, 5.685], [7.981, 2.017, 5.684], [5.958, 2.035, 7.083], [6.061, 10.048, 7.07], [6.032, 6.006, 7.095], [2.022, 6.052, 7.099], [1.943, 2.047, 7.146], [2.043, 10.004, 7.165], [6.013, 0.021, 8.466], [6.048, 8.041, 8.454], [5.93, 4.012, 8.533], [2.14, 7.994, 8.604], [1.886, 0.016, 8.596], [1.919, 4.083, 8.6], [0.026, 7.91, 9.859], [4.068, 12.091, 9.967], [4.191, 7.874, 10.04], [7.848, 3.864, 10.071], [7.882, 0.093, 10.127], [3.987, 4.175, 10.16], [2.035, 2.066, 10.751], [7.218, 5.965, 11.296], [4.297, 10.008, 11.32], [7.903, 9.924, 11.327], [4.941, 1.886, 11.441], [2.382, 6.011, 11.442], [4.83, 6.087, 11.703], [7.414, 2.045, 11.684], [2.081, 10.216, 12.417], [6.209, 4.053, 12.567], [3.51, 8.08, 12.577], [0.798, 0.225, 12.599], [6.086, 11.642, 12.694], [0.727, 7.728, 12.781], [0.758, 4.655, 12.84], [3.508, 3.738, 12.902], [6.056, 8.788, 12.901], [3.288, 0.703, 12.928], [1.244, 2.277, 13.642], [6.494, 6.197, 13.697], [5.576, 2.078, 13.838], [3.966, 10.165, 13.812], [0.106, 10.218, 13.855], [2.864, 6.17, 13.888], [0.668, 6.16, 15.014], [7.335, 3.672, 15.132], [4.71, 0.155, 15.054], [1.993, 11.725, 15.116], [7.348, 0.636, 15.103], [3.358, 2.147, 15.078], [6.043, 10.199, 15.068], [7.368, 8.179, 15.067], [4.664, 7.724, 15.183], [2.013, 4.173, 15.124], [1.999, 8.725, 15.152], [4.674, 4.72, 15.244], [5.336, 2.132, 16.285], [8.019, 10.162, 16.288], [2.638, 6.174, 16.3], [1.296, 2.121, 16.234], [4.005, 10.181, 16.289], [6.676, 6.147, 16.248], [3.328, 0.677, 17.514], [5.998, 8.714, 17.527], [0.636, 4.708, 17.508], [0.682, 0.166, 17.52], [3.346, 8.195, 17.54], [6.02, 4.175, 17.518], [7.365, 2.163, 17.521], [2.018, 10.194, 17.521], [4.691, 6.182, 17.532], [6.016, 11.711, 17.524], [0.653, 7.688, 17.518], [3.317, 3.668, 17.531], [1.335, 2.147, 18.712], [4.012, 10.176, 18.724], [6.685, 6.153, 18.713], [5.348, 2.146, 18.755], [8.026, 10.175, 18.742], [2.671, 6.153, 18.756], [7.34, 0.679, 19.954], [1.984, 8.715, 19.941], [4.649, 4.709, 19.96], [4.694, 0.168, 19.947], [7.358, 8.196, 19.928], [2.005, 4.176, 19.95], [3.352, 2.164, 19.949], [6.03, 10.194, 19.946], [0.677, 6.183, 19.938], [2.0, 11.711, 19.943], [4.666, 7.69, 19.95], [7.33, 3.67, 19.938], [5.309, 2.124, 21.235], [8.016, 10.183, 21.178], [2.662, 6.15, 21.22], [1.32, 2.134, 21.182], [4.004, 10.163, 21.179], [6.652, 6.176, 21.172]]}}], "notes_on_the_results": {"notes": ["at electron barriers under 0.28 eV the Fermi level is inside r²SCAN's own conduction band, whose electrons may hold the barrier up", "the search could add or remove atoms at the chemical potentials given, as if from a reservoir, and the interface energy includes what that gained; had the two crystals been their only source, with pure elements left over, the same cells would give 0.61 J/m², or less if those elements reacted in turn"]}, "run_times": ["structure search with the learned potential PET-MAD, 2 runs (193 to 198 atoms): 1,082 to 1,464 s each on 16 vCPUs (AMD EPYC).", "r²SCAN relaxation in our DFT code, 2 runs (193 to 198 atoms): 163 to 317 s each on 60 vCPUs (AMD EPYC, Intel Xeon).", "r²SCAN single point in our DFT code (193 atoms): 758 s on 60 vCPUs (Intel Xeon).", "r²SCAN single point in our DFT code (198 atoms): 185 s on 60 vCPUs (AMD EPYC)."]}